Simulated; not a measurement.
{"formula": "MnIrZn2", "space_group": "Fm-3m", "property": "optical response and colour of a metal", "method": {"name": "r²SCAN", "program": "dft", "known_error": "In our tests on 21 metals, its reflectance near 633 nm missed the measured one by 4 percentage points in the median, but by 19 to 28 in copper, TiN and AuAl₂, and in an earlier test by 38 in VN."}, "notes": ["The spectrum is that of independent particles, without local fields or spin–orbit coupling. The free electrons' damping isn't calculated, but taken as 0.1 eV. The transitions between bands are smeared by 0.1 eV, and their lifetimes, which would smooth peaks and dips, are left out.", "A reflectance is a flat surface's at normal incidence, and the colour is that of its mirror reflection in daylight. They and ε are means over polarisations. The film is free-standing and has that mean ε, and the sunlight is AM1.5G. The sphere is far smaller than the wavelength, and a value for a range is a mean over photon energy. The dip is the lowest clear local minimum from 390 to 750 nm, and its place is only rough.", "These are the figures of the magnetic order that is given, and can change much with that order. The plasma energy and colour can be far off if the moments are false. Its magnetic order, with its orbitals, has less symmetry than the structure, and so adds to any difference between polarisations. Domains, or warmth, would average that part out.", "The lowest plasmon is taken as the first energy at which ε₁ rises through zero with an ε₂ under 2, or under 5 if that zero is sharp. The strongest peak of energy loss can lie far higher. Over 8 eV ε₁ often grazes zero, so the plasmon can be many eV wide, and another zero could have counted. Its energy hasn't been tested against measurement.", "The remaining notes are on the crystal's structure and ground state.", "r²SCAN can give a metal moments that are too large, or that the real one lacks, and can choose the wrong order."], "caution": "The crystal's structure or ground state is in some doubt; see the notes after the results.", "values": {"unscreened_plasma_energy_of_free_electrons_eV": 4.79, "polarisation_of_plasmon_and_onset": "in the direction in which the crystal conducts best", "lowest_plasmon_eV": 14.59, "interband_onset_eV": null, "reflectance_percent": {"450 nm": 60, "550 nm": 54, "633 nm": 54, "650 nm": 54}, "permittivity_at_633_nm": {"ε1": 0.16, "ε2": 21}, "dip_in_reflectance": {"wavelength_nm": 570, "reflectance_percent": 53}, "interband_ε2": {"0.5 eV": 36, "0.75 eV": 25, "1 eV": 28, "1.25 eV": 31, "1.5 eV": 28, "2 eV": 21, "3 eV": 14, "5 eV": 6.4}, "colour_CIELAB": {"L*": 79, "a*": 1, "b*": -5, "C*": 5}, "sunlight_absorbed_by_an_opaque_piece_percent": 40, "daylight_through_a_10_nm_film_percent": 21, "width_of_hyperbolic_range_eV": null, "absorption_of_a_small_sphere_in_water_um2_per_um3": {"400 to 700 nm": 13, "700 to 1350 nm": 5.2}, "mean_interband_ε2_from_800_to_2500_nm": 29}, "structure": {"cell": {"a": 6.03}, "sites": [["Mn", "4a", 0, 0, 0], ["Ir", "4b", 0.5, 0.5, 0.5], ["Zn", "8c", 0.25, 0.25, 0.25]], "relaxed_in": "r²SCAN", "starting_structure": "a calculated one from the Open Quantum Materials Database"}, "ground_state": {"method": "r²SCAN", "program": "dft", "energy_above_hull_meV_per_atom": 0, "magnetic_order": "antiferromagnetic"}, "notes_on_the_results": {"notes": ["The free electrons' plasma energy is 4.79 eV (5.5 at 36° from c, 5.5 at 42° from b and 3.0 at 55° from a). The plasmon is given for light polarised in the direction in which the crystal conducts best. That polarisation's ε₁ first rises through zero at 1.19 eV, but with an ε₂ of 28 that is too damped to count as a plasmon. The lowest zero that is sharp, or has little loss, is the plasmon at 14.59 eV.", "Up to 8 eV, the mean ε₂ of the transitions between bands has a local peak of 32 at 1.3 eV. For light polarised in the direction in which the crystal conducts best, the ε₂ of the transitions between bands is already over 1 at 0.3 eV, the lowest energy that is looked at, so no onset is given. A clear window, in which it stays under 1 just above the plasmon, is looked for only where the plasmon lies under 5 eV.", "At 633 nm, by axis, ε is −2.5 + 28i at 55° from b, 1.5 + 18i at 45° from b and 1.5 + 18i at 35° from a. Depending on the polarisation, the reflectance runs from 51 to 60%, a contrast of 9 points.", "Between 0.5 and 5 eV, a small sphere of it in water absorbs with its most prominent peak at 4.20 eV, where its cross-section for each volume is 62 μm² per μm³ and ε is −1.0 + 5.5i. The sphere's plasmon needs ε₁ near −3.5 and a small ε₂.", "From 1.84 eV to 2.50 eV, ε₁ is negative for one polarisation and positive for another, and that is the widest of several such stretches. But to count as hyperbolic it has to be larger in size than ε₂ in both, and no such range is 0.05 eV wide. Within that stretch it comes nearest at 2.14 eV, where ε is −3.7 + 24i at 55° from c and 3.0 + 19i at 35° from a.", "The order of its spins splits polarisations that the structure makes alike, so its contrast between polarisations and any hyperbolic range may owe something to that order, and aren't given as values.", "The remaining notes are on the crystal's structure and ground state.", "In its magnetic order, a distortion strains the crystal by up to 0.3%, which is averaged out in the structure that is given."]}, "run_times": {"this_property": ["r²SCAN single point with independent-particle optics (8 atoms, 864 k-points, 112 bands, k·p interpolation between the k-points, spin-polarised): 2.4 min on 4 vCPUs (Intel Xeon)."]}}